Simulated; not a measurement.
{"formula": "BiU2N2", "space_group": "I4/mmm", "property": "orbital make-up of the electronic states", "method": {"name": "r²SCAN, with Löwdin's projections of the states", "program": "our DFT code", "known_error": "In our tests on 61 crystals, our DFT code and VASP agreed within 0.05 eV on a centre and 1 point on a share nine times in ten, but another choice of orbitals often changes a share by 10 to 60% of itself, and typically moves a centre by 0.1 eV, or by 0.3 for an early metal's d and 0.7 for a metal's p."}, "notes": ["Our DFT code projects the states on free atoms' orbitals, made orthogonal by Löwdin's method, and our own script averages over energy, so counts and shares are approximate.", "A shell's centre is the mean energy of the middle 80% of its filled states, over all its element's atoms, and its marks are the means around their 10% and 90% points. Its count includes its share of the bonds, so a formally empty shell has one too.", "What a shell has below the lowest energy that is counted, as in the 2s bands of N, O and F, is left out, so its count can be short.", "Energies are from the Fermi level, and states are counted down to −12 eV, or −17 for Bi 6s. A shell may have gaps between its marks, so its centre is a mean and needn't be a level. Weight in a distant band can pull a mark far out, and the centre too.", "In reality the 5f states of U are much changed by spin–orbit coupling and by correlation, which are left out, so their figures are only a rough guide.", "Densities of states are of both spins, and are converged to about 5%, except beside narrow peaks and in dips. Those at the Fermi level are averaged over about 0.1 eV, so beside a steep edge they take in its tail.", "The rest of the states lies in shells that aren't named, such as most elements' outer s, or in no orbital, as between the atoms. Most metals' empty p shells aren't projected on, so their neighbours' counts and shares take in part of that weight.", "The d shell of U is wide enough to take in part of the neighbours' states, so its weight in the filled states and at the Fermi level can be too high.", "These states are calculated without spin–orbit coupling, which would split Bi 6p.", "The remaining notes are on the crystal's structure and ground state.", "A partly filled 5f shell has several states in r²SCAN, and a calculation can end in one that is up to 0.1 eV per atom above the lowest, with another gap and another ranking of the magnetic orders. In our tests, r²SCAN's volumes for metals with moments on uranium ran from 4% too small to 7% too large. In our tests against measurement, r²SCAN bound U₂N₃ too strongly, by 0.12 to 0.15 eV per atom, though it had UN's formation energy right.", "DFT can miss strong correlation in the 5f bands of uranium, so the real states at the Fermi level may be quite different.", "r²SCAN can give a metal moments that are too large, or that the real one lacks, and can choose the wrong order."], "caution": "The crystal's structure or ground state is in some doubt; see the notes after the results.", "values": {"filled_shells": {"Bi 6s": {"electrons_per_atom": 1.6, "centre_eV": -10.69, "lower_mark_eV": -11.1, "upper_mark_eV": -8.9}, "Bi 6p": {"electrons_per_atom": 3.4, "centre_eV": -2.03, "lower_mark_eV": -4.0, "upper_mark_eV": -0.7}, "U 6d": {"electrons_per_atom": 2.0, "centre_eV": -3.97, "lower_mark_eV": -7.0, "upper_mark_eV": -1.3}, "U 5f": {"electrons_per_atom": 2.8, "centre_eV": -1.29, "lower_mark_eV": -4.0, "upper_mark_eV": -0.2}, "N 2p": {"electrons_per_atom": 3.6, "centre_eV": -4.04, "lower_mark_eV": -5.1, "upper_mark_eV": -2.6}}, "states_at_the_fermi_level_per_eV_per_atom": 0.58, "mean_states_per_eV_per_atom_in_ranges_from_the_fermi_level": {"−1.5 to 0 eV": 0.68, "−0.3 to 0 eV": 0.7, "0 to 0.3 eV": 0.86, "0 to 1.5 eV": 1.76}, "shares_at_the_fermi_level_percent": {"U 5f": 77, "Bi 6p": 11, "U 6d": 9, "N 2p": 2, "the rest": 1}, "states_at_the_fermi_level_per_eV_per_atom_of_its_element": {"Bi 6s": 0.006, "Bi 6p": 0.33, "U 6d": 0.13, "U 5f": 1.12, "N 2p": 0.026}}, "structure": {"cell": {"a": 3.933, "c": 12.626}, "sites": [["Bi", "2a", 0, 0, 0], ["U", "4e", 0, 0, 0.3386], ["N", "4d", 0, 0.5, 0.25]], "relaxed_in": "r²SCAN", "starting_structure": "a measured one from the Crystallography Open Database"}, "ground_state": {"method": "r²SCAN", "program": "our DFT code", "energy_above_hull_meV_per_atom": 0, "magnetic_order": "ferromagnetic"}, "notes_on_the_results": {"notes": ["Within 1.5 eV of the Fermi level the density of states, per eV and atom and averaged over about 0.1 eV, is highest (4.41) at +1.25 eV. Within 1.5 eV of the Fermi level it is lowest (0.29) at −1.05 eV.", "The remaining notes are on the crystal's structure and ground state.", "Learned potentials relaxed some other structures of this formula and put them higher, and DFT didn't calculate them, so one may still be lower.", "The ground state's moments on uranium are the spins alone, without the orbital moments that spin–orbit coupling brings. The real moments on uranium, and their order, may be quite different, and in many such metals they vanish.", "A distortion to a lower symmetry strains the crystal by up to 0.8%, which is averaged out in the structure that is given."]}, "run_times": {"this_property": ["Our DFT code, r²SCAN single point with density of states (5 atoms, 10×10×10 k-mesh, 18×18×18 k-mesh for the density of states, spin-polarised): 46 s on 16 vCPUs (AMD EPYC)."]}}